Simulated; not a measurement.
{"formula": "NaBaBSe3", "space_group": "C2/m", "property": "spin–orbit splittings at the band edges", "method": {"name": "r²SCAN with spin–orbit coupling", "program": "dft", "known_error": "In our tests on 11 semiconductors with no atom heavier than tellurium, r²SCAN's split-off energies were typically 5% under the measured ones (in Carrier and Wei, arXiv:cond-mat/0403409), while its gaps are usually too narrow, and its spin splittings have had only one test against measurement (Sakano et al., arXiv:1205.3005)."}, "notes": ["The bands, and so the gap, were made self-consistent with spin–orbit coupling, with no atom moved.", "The crystal has an inversion, which with time reversal keeps every level twofold, so no band's spins are split.", "Coordinates of k are in the reciprocal axes of the conventional cell.", "The remaining notes are on the crystal's structure and ground state.", "The gap in r²SCAN+rVV10 is typically 20 to 30% too narrow, by our tests."], "structure": {"cell": {"a": 12.069, "b": 7.046, "c": 7.553, "beta": 104.93}, "sites": [["Na", "2a", 0, 0, 0], ["Na", "2c", 0, 0, 0.5], ["Ba", "4i", 0.3368, 0, 0.2757], ["B", "4i", 0.3324, 0, 0.7486], ["Se", "4i", 0.1931, 0, 0.8345], ["Se", "8j", 0.0994, 0.2635, 0.3016]], "relaxed_in": "r²SCAN+rVV10", "starting_structure": "a guess, made by putting other elements into another crystal's structure, and relaxing or resizing it with learned potentials"}, "values": {"r²SCAN_gap_without_the_coupling_eV": 2.09, "r²SCAN_gap_with_the_coupling_eV": 2.09, "valence_top_at": "near k = (0.1, 0.01, −0.27)", "conduction_bottom_at": "zone-boundary point k = (1, 0, −0.5)", "valence_spin_splitting_meV": 0, "valence_spin_splitting_coefficient_α_eV_Å": 0, "conduction_spin_splitting_meV": 0, "conduction_spin_splitting_coefficient_α_eV_Å": 0}, "ground_state": {"method": "r²SCAN+rVV10", "program": "dft", "energy_above_hull_meV_per_atom": 0, "magnetic_order": "none"}, "notes_on_the_results": {"notes": ["Without the coupling, neither edge is a threefold level that lies clear of the other bands, so no split-off energy is given."]}, "run_times": {"this_property": ["r²SCAN single point, 2 runs (12 atoms): 9 s (36 k-points) and 10 s (135 k-points) on 4 vCPUs.", "r²SCAN single point with band energies (12 atoms, 36 k-points, bands at 76 k-points): 11 s on 16 vCPUs (Intel Xeon).", "r²SCAN single point with band energies, 2 runs (12 atoms, 36 k-points): 8 s (bands at 11 k-points) and 10 s (bands at 38 k-points) on 4 vCPUs.", "r²SCAN+SOC single point with band energies (12 atoms, 36 k-points, with a search for the band edges over many further k-points): 23 s on 16 vCPUs (Intel Xeon).", "Together these used 12 vCPU-minutes."]}}